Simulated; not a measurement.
{"formula": "Y6GeTe2Se3", "space_group": "C2/m", "property": "optical response and colour of a metal", "method": {"name": "r²SCAN+rVV10", "program": "dft", "known_error": "In our tests on 21 metals, its reflectance near 633 nm missed the measured one by 4 percentage points in the median, but by 19 to 28 in copper, TiN and AuAl₂, and in an earlier test by 38 in VN."}, "notes": ["The spectrum is that of independent particles, without local fields or spin–orbit coupling. The free electrons' damping isn't calculated, but taken as 0.1 eV. The transitions between bands are smeared by 0.1 eV, and their lifetimes, which would smooth peaks and dips, are left out.", "A reflectance is a flat surface's at normal incidence, and the colour is that of its mirror reflection in daylight. They and ε are means over polarisations. The film is free-standing and has that mean ε, and the sunlight is AM1.5G. The sphere is far smaller than the wavelength, and a value for a range is a mean over photon energy. The dip is the lowest clear local minimum from 390 to 750 nm, and its place is only rough.", "The lowest plasmon is taken as the first energy at which ε₁ rises through zero with an ε₂ under 2, or under 5 if that zero is sharp. The strongest peak of energy loss can lie far higher. Over 8 eV ε₁ often grazes zero, so the plasmon can be many eV wide, and another zero could have counted. Its energy hasn't been tested against measurement."], "values": {"unscreened_plasma_energy_of_free_electrons_eV": 3.48, "least_unscreened_plasma_energy_over_polarisations_eV": 3.32, "polarisation_of_plasmon_and_onset": "in the direction in which the crystal conducts best", "lowest_plasmon_eV": 16.18, "interband_onset_eV": null, "reflectance_percent": {"450 nm": 27, "550 nm": 25, "633 nm": 22, "650 nm": 22}, "permittivity_at_633_nm": {"ε1": 2.9, "ε2": 4.6}, "dip_in_reflectance": {"wavelength_nm": 680, "reflectance_percent": 21}, "interband_ε2": {"0.5 eV": 56, "0.75 eV": 28, "1 eV": 11, "1.25 eV": 5.7, "1.5 eV": 3.8, "2 eV": 4.7, "3 eV": 5.7, "5 eV": 8.2}, "colour_CIELAB": {"L*": 57, "a*": -3, "b*": -3, "C*": 4}, "sunlight_absorbed_by_an_opaque_piece_percent": 55, "daylight_through_a_10_nm_film_percent": 58, "width_of_hyperbolic_range_eV": 0.0, "absorption_of_a_small_sphere_in_water_um2_per_um3": {"400 to 700 nm": 18, "700 to 1350 nm": 19}, "mean_interband_ε2_from_800_to_2500_nm": 18}, "structure": {"cell": {"a": 7.275, "b": 12.574, "c": 7.18, "beta": 109.62}, "sites": [["Y", "4i", 0.2179, 0, 0.7358], ["Y", "8j", 0.2389, 0.1536, 0.2588], ["Ge", "2a", 0, 0, 0], ["Te", "4g", 0, 0.335, 0], ["Se", "2d", 0, 0.5, 0.5], ["Se", "4h", 0, 0.176, 0.5]], "relaxed_in": "r²SCAN+rVV10", "starting_structure": "a calculated one from the Alexandria database"}, "ground_state": {"method": "r²SCAN+rVV10", "program": "dft", "energy_above_hull_meV_per_atom": 28, "magnetic_order": "none"}, "notes_on_the_results": {"notes": ["The free electrons' plasma energy is 3.48 eV (3.7 at 32° from c, 3.4 along b and 3.3 at 13° from a). The plasmon is given for light polarised in the direction in which the crystal conducts best. That polarisation's ε₁ first rises through zero at 1.72 eV, but with an ε₂ of 3.5 that is too damped to count as a plasmon. With such a loss a zero counts only if its width is under a fifth of its energy, and this one's width is 0.46 eV. The lowest zero that is sharp, or has little loss, is the plasmon at 16.18 eV.", "Up to 8 eV, the mean ε₂ of the transitions between bands has local peaks of 6.3 at 2.6 eV and 8.6 at 5.5 eV. For light polarised in the direction in which the crystal conducts best, the ε₂ of the transitions between bands is already over 1 at 0.3 eV, the lowest energy that is looked at, so no onset is given. A clear window, in which it stays under 1 just above the plasmon, is looked for only where the plasmon lies under 5 eV.", "At 633 nm, depending on the polarisation, the reflectance runs from 20 to 24%, a contrast of 4 points.", "Between 0.5 and 5 eV, a small sphere of it in water absorbs with its most prominent peak at 1.56 eV, where its cross-section for each volume is 40 μm² per μm³ and ε is −3.4 + 3.6i for the polarisation that absorbs most. The sphere's plasmon needs ε₁ near −3.5 and a small ε₂.", "From 6.40 eV to 6.91 eV, ε₁ is negative for one polarisation and positive for another, and that is the widest of several such stretches. But to count as hyperbolic it has to be larger in size than ε₂ in both, and no such range is 0.05 eV wide. Within that stretch it comes nearest at 6.77 eV, where ε is −0.44 + 7.7i at 8° from a and 0.43 + 7.8i along b."]}, "run_times": {"this_property": ["r²SCAN+rVV10 single point with independent-particle optics (12 atoms, 6×6×6 k-mesh, 197 bands, k·p interpolation between the k-points): 69 s on 16 vCPUs (AMD EPYC)."]}}